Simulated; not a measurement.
{"formula": "KLiHfO3", "space_group": "Cmcm", "property": "orbital make-up of the electronic states", "method": {"name": "r²SCAN, with Löwdin's projections of the states", "program": "our DFT code", "known_error": "In our tests on 61 crystals, our DFT code and VASP agreed within 0.05 eV on a centre and 1 point on a share nine times in ten, but another choice of orbitals often changes a share by 10 to 60% of itself, and typically moves a centre by 0.1 eV, or by 0.3 for an early metal's d and 0.7 for a metal's p."}, "notes": ["Our DFT code projects the states on free atoms' orbitals, made orthogonal by Löwdin's method, and our own script averages over energy, so counts and shares are approximate.", "A shell's centre is the mean energy of the middle 80% of its filled states, over all its element's atoms, and its marks are the means around their 10% and 90% points. Its count includes its share of the bonds, so a formally empty shell has one too.", "What a shell has below the lowest energy that is counted, as in the 2s bands of N, O and F, is left out, so its count can be short.", "Energies are from the valence-band top, and states are counted down to −12 eV, or −17 for K 3p. A shell may have gaps between its marks, so its centre is a mean and needn't be a level. Weight in a distant band can pull a mark far out, and the centre too.", "The shares of the highest filled and the lowest empty state are means over any states that are degenerate with them. Those within 0.3 eV can differ, since a flatter band nearby can outweigh that state.", "The rest of the states lies in shells that aren't named, such as most elements' outer s, or in no orbital, as between the atoms. Most metals' empty p shells aren't projected on, so their neighbours' counts and shares take in part of that weight.", "These states are calculated without spin–orbit coupling, which would split Hf 5d.", "The remaining notes are on the crystal's structure and ground state.", "The gap in r²SCAN is typically 20 to 30% too narrow, by our tests."], "values": {"filled_shells": {"K 3p": {"electrons_per_atom": 6.0, "centre_eV": -11.88, "lower_mark_eV": -12.3, "upper_mark_eV": -11.7}, "Hf 5d": {"electrons_per_atom": 1.8, "centre_eV": -2.57, "lower_mark_eV": -3.5, "upper_mark_eV": -1.4}, "O 2p": {"electrons_per_atom": 5.1, "centre_eV": -1.58, "lower_mark_eV": -3.1, "upper_mark_eV": -0.3}}, "shares_within_0.3_eV_of_the_valence_band_top_percent": {"O 2p": 96, "the rest": 3}, "shares_within_0.3_eV_of_the_conduction_band_bottom_percent": {"Hf 5d": 94, "O 2p": 3, "the rest": 4}, "shares_of_the_highest_filled_state_percent": {"O 2p": 97, "the rest": 3}, "shares_of_the_lowest_empty_state_percent": {"Hf 5d": 96, "the rest": 3}}, "structure": {"cell": {"a": 3.241, "b": 11.891, "c": 8.331}, "sites": [["K", "4c", 0, 0.2742, 0.25], ["Li", "4c", 0, 0.5552, 0.25], ["Hf", "4a", 0, 0, 0], ["O", "4c", 0, 0.9701, 0.25], ["O", "8f", 0, 0.3905, 0.5424]], "relaxed_in": "r²SCAN", "starting_structure": "a calculated one from the Alexandria database"}, "ground_state": {"method": "r²SCAN", "program": "our DFT code", "energy_above_hull_meV_per_atom": 24, "magnetic_order": "none"}, "notes_on_the_results": {"notes": ["The highest energy at which K 3p holds most of the states is −11.58 eV, and the next band begins 1.75 eV above that."]}, "run_times": {"this_property": ["Our DFT code, r²SCAN single point with density of states (12 atoms, 192 k-points, 2,268-point k-mesh for the density of states): 40 s on 16 vCPUs (Intel Xeon)."]}}